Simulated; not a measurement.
{"formula": "Pr2Mn3Cu9As7", "space_group": "P-6", "property": "Bader charges", "method": {"name": "r²SCAN, with Bader's analysis of the density", "program": "our DFT code", "known_error": "In our tests on ten compounds of lanthanides with 4f in the core, our DFT code's charge on the lanthanide was 0.03 to 0.08 e higher than VASP's, and no other element's differed by more."}, "notes": ["Sites are numbered by element in the order of the structure's list, and are given only where an element's atoms differ by 0.05 e or more.", "A Bader charge is not an oxidation state: in a salt it's usually smaller, and in an alloy it also counts how the atoms share the space.", "Our own script averages the atoms' charges, and gives any maximum of the density on a bond between two like atoms of a non-metal or metalloid to those atoms.", "Electrons between the atoms, as in an electride, count as an atom's unless the density has a maximum there.", "The remaining notes are on the crystal's structure and ground state.", "Pr is calculated as trivalent, with its 4f electrons held in the core, so their moment and levels are left out. Its PAW file is pslibrary's, regenerated with an added f projector that was set by agreement with VASP.", "A non-collinear magnetic order, of which none was calculated, may be lower.", "r²SCAN can give a metal moments that are too large, or that the real one lacks, and can choose the wrong order."], "caution": "The crystal's structure or ground state is in some doubt; see the notes after the results.", "values": {"mean_charges_e": {"Pr": 1.61, "Mn": 0.95, "Cu": 0.11, "As": -1.01}, "charges_of_unlike_sites_e": {"As1": -1.13, "As2": -0.98, "As3": -1.01}, "mean_basin_volumes_Å3": {"Pr": 19.8, "Mn": 12.3, "Cu": 12.9, "As": 20.8}}, "structure": {"cell": {"a": 9.897, "c": 3.992}, "sites": [["Pr", "1a", 0, 0, 0], ["Pr", "1d", "1/3", "2/3", 0.5], ["Mn", "3j", 0.4469, 0.2123, 0], ["Cu", "3j", 0.0875, 0.7073, 0], ["Cu", "3k", 0.0377, 0.283, 0.5], ["Cu", "3k", 0.5056, 0.4556, 0.5], ["As", "1f", "2/3", "1/3", 0.5], ["As", "3j", 0.0801, 0.4495, 0], ["As", "3k", 0.2493, 0.2141, 0.5]], "relaxed_in": "r²SCAN", "starting_structure": "a measured one from the Crystallography Open Database"}, "ground_state": {"method": "r²SCAN", "program": "our DFT code", "energy_above_hull_meV_per_atom": 31, "magnetic_order_without_4f_moments": "ferrimagnetic", "kind_of_order_is_decided_in_this_method": false}, "notes_on_the_results": {"notes": ["The remaining notes are on the crystal's structure and ground state.", "The magnetic order is undecided, since the lowest states are too close to rank with confidence.", "In its magnetic order, a distortion shifts atoms by up to 0.03 Å, which is averaged out in the structure that is given."]}, "run_times": {"this_property": ["Our DFT code, r²SCAN single point with Bader charges (21 atoms, 468 k-points, spin-polarised): 5.9 min on 16 vCPUs (AMD EPYC)."]}}